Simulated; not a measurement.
{"formula": "Ca3Rh2Ge7", "space_group": "Cmmm", "property": "Bader charges", "method": {"name": "r²SCAN, with Bader's analysis of the density", "program": "our DFT code", "known_error": "In our tests on over 100 crystals, our DFT code's and VASP's mean charges of an element differed by 0.01 e in the median, and by about 0.3 e at most, in perchlorates, where our DFT code's match a calculation with all the electrons."}, "notes": ["Sites are numbered by element in the order of the structure's list, and are given only where an element's atoms differ by 0.05 e or more.", "A Bader charge is not an oxidation state: in a salt it's usually smaller, and in an alloy it also counts how the atoms share the space.", "Our own script averages the atoms' charges, and gives any maximum of the density on a bond between two like atoms of a non-metal or metalloid to those atoms.", "Electrons between the atoms, as in an electride, count as an atom's unless the density has a maximum there."], "structure": {"cell": {"a": 4.224, "b": 25.714, "c": 4.4}, "sites": [["Ca", "2a", 0, 0, 0], ["Ca", "4j", 0, 0.3183, 0.5], ["Rh", "4i", 0, 0.1276, 0], ["Ge", "2c", 0.5, 0, 0.5], ["Ge", "4i", 0, 0.2215, 0], ["Ge", "4i", 0, 0.4181, 0], ["Ge", "4j", 0, 0.0836, 0.5]], "relaxed_in": "r²SCAN", "starting_structure": "a calculated one from the Alexandria database"}, "values": {"mean_charges_e": {"Ca": 1.39, "Rh": -0.96, "Ge": -0.32}, "charges_of_unlike_sites_e": {"Ca1": 1.31, "Ca2": 1.42, "Ge1": -0.41, "Ge2": -0.65, "Ge3": -0.09, "Ge4": -0.17}, "mean_basin_volumes_Å3": {"Ca": 13.6, "Rh": 21.8, "Ge": 22.1}}, "ground_state": {"method": "r²SCAN", "program": "our DFT code", "energy_above_hull_meV_per_atom": 103, "magnetic_order": "none"}, "run_times": {"this_property": ["Our DFT code, r²SCAN single point with Bader charges (12 atoms, 495 k-points): 20 s on 16 vCPUs (Intel Xeon)."]}}